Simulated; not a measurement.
{"step": "CH3C(O)CHC(CH2)O* + O* → CH2C(O)CHC(CH2)O* + OH*", "face": "Co(0001)", "about": "Part of a network of reactions for the thermal atomic layer deposition of Co on itself. The slab was cut from the crystal at rev-vdW-DF2's lattice (a = 2.478, c = 4.003 Å), and is 6.0 Å thick, with its lowest 50% of atoms held. It's a magnet in rev-vdW-DF2, with up to 1.7 μB on an atom, and the learned potentials that proposed its structures take no spin. In rev-vdW-DF2's tests of this slab with Cl, CO and an adatom, a finer k-mesh than the energies' moved an energy of adsorption by up to 0.02 eV (1.2%), a wider cell (where the site was the same) by 0.01 eV (0.7%), and more held layers by 0.02 eV (0.9%), where the percentages are of those energies' mean size. r²SCAN+rVV10 makes the clean slab a stronger magnet than rev-vdW-DF2 does (1.80 μB an atom against 1.67), and can stand apart on it: counted from CH₄ and H₂, it puts a C atom 0.67 eV higher, against at most 0.13 on the pure metals without spin.", "method": "Plane-wave PAW DFT in our DFT code. rev-vdW-DF2 made the structures and vibrations, from starts that learned potentials proposed, and r²SCAN+rVV10, optB88-vdW and RPBE are single points on those structures. optB88-vdW is close kin to rev-vdW-DF2, so their agreement shows little, and RPBE has no dispersion, so it binds large fragments too weakly. A star marks what is adsorbed. Each fragment is alone in its cell on a clean face, where a film that grows is crowded and rough. Energies are electronic, with no zero-point energy unless they say so. The slab is Co64, with its lowest 32 atoms held, in a cell of 0.85 nm² by 22.5 Å, with a dipole correction. Its k-mesh is 2×2 shifted for structures and 3×3 shifted for energies, which are extrapolated from a Gaussian smearing of 0.2 eV. Each energy had a search for lower electronic states. rev-vdW-DF2's also tested for a magnet, and the other methods have spin only where it found one. Wavenumbers are with the slab held still, so by the reduced mass the stretch of a bond to one of its atoms is too low, by up to about half where that atom is much the lighter. Reactants and products are each at their lowest found, and apart, from runs that aren't among those timed here. Atoms count as bonded within 1.22 times the sum of their covalent radii plus 0.1 Å, and hollows of different stacking aren't told apart.", "search": "The learned potential PET-MAD began 18 scans and 40 guesses with the bonds half made, and refined the lowest, which it also tried at 24 other places. Another learned potential climbed from 32 copies of the lowest tops. DFT tried 3 of the lowest paths, and a lower one may exist. Moves between sites and conformers are taken to be faster than the step. One calculator jumped between all these structures, which is the likely cause of any warning on its trajectory's energy.", "known_errors": ["Against 15 barriers of small molecules on Ru, Rh, Ir and NiAl, derived from measurements (three are those of functionals that match molecular beams, one of them RPBE), the mean absolute error was 0.41 eV (46% of the mean size) in rev-vdW-DF2, 0.50 (55%) in r²SCAN+rVV10, 0.35 (39%) in optB88-vdW and 0.16 (18%) in RPBE. On average rev-vdW-DF2 put the 7 from the gas 0.56 eV (77%) too low, the 5 splittings on the surface 0.29 eV (31%) too low and the 3 recombinations 0.28 eV (22%) too high. In rev-vdW-DF2, 29 differences between them of over 0.2 eV (0.87 on average) were 58% off, and 86% had the right sign. So rev-vdW-DF2 missed our pass mark (0.2 eV and 25%, with differences under 50% off and 85% right in sign). RPBE met it. Trends between faces are barely tested. No measured case had a halogen, a precursor or a large ligand, or was on Mo or a silicide.", "A random 162 steps were searched again on PET-MAD alone, about three times as hard and from another seed. In rev-vdW-DF2 its top was over 0.1 eV lower (about 14% of a typical barrier) in 24, and that much higher in 11. Only 10 of the lower ones were converged saddles that lead to the products, and those were at most 0.5 eV lower.", "As a test of the program alone, VASP made r²SCAN+rVV10 single points on the same structures for 1099 steps of smaller fragments without spin. Its barriers differed from our DFT code's by a mean 0.004 eV (0.6% of their mean size), and by at most 0.03."], "outcome": "The top is a saddle that was converged on DFT's forces, with a negative curvature along its mode. DFT relaxations from its two sides gave the structures before and after it. Those could stop at 0.05 eV/Å, so either may be a shelf and no true minimum.", "top_above_the_reactants_eV": {"rev-vdW-DF2": 1.02, "r²SCAN+rVV10": 0.99, "optB88-vdW": 0.99, "RPBE": 0.94, "range": "0.08 eV, 8% of their mean size (0.03 eV without RPBE)"}, "reaction_energy_eV": {"rev-vdW-DF2": 0.18, "r²SCAN+rVV10": -0.16, "optB88-vdW": 0.27, "RPBE": 0.38, "range": "0.54 eV, 218% of their mean size (0.43 eV without RPBE)", "signs": "differ"}, "rates": {"about": "By transition-state theory, at kT/h over the highest in free energy of the top and the two sides, with no tunnelling, diffusion or count of equivalent paths. Where two fragments meet, a constant is per site, and is to be multiplied by both coverages. The adsorbate's atoms vibrate harmonically on a rigid slab, with imaginary modes and those under 50 cm⁻¹ raised to that, which understates the entropy of what is loosely bound.", "°C": [200, 300, 400], "forward": {"rev-vdW-DF2_zero_point_change_to_the_top_eV": -0.1, "rev-vdW-DF2_prefactor_over_the_top_at_300_°C_per_s": "4.0e+12", "log10_rate_constant_per_s": {"rev-vdW-DF2": [2.9, 4.6, 5.8], "r²SCAN+rVV10": [3.2, 4.8, 6.0], "optB88-vdW": [3.1, 4.8, 6.0], "RPBE": [3.6, 5.2, 6.3], "range": [0.7, 0.6, 0.5], "range_without_RPBE": [0.3, 0.2, 0.2]}}, "backward": {"rev-vdW-DF2_zero_point_change_to_the_top_eV": -0.06, "rev-vdW-DF2_prefactor_over_the_top_at_300_°C_per_s": "7.4e+12", "log10_rate_constant_per_s": {"rev-vdW-DF2": [4.6, 6.1, 7.1], "r²SCAN+rVV10": [1.3, 3.3, 4.7], "optB88-vdW": [5.9, 7.1, 7.9], "RPBE": [7.6, 8.5, 9.2], "range": [6.3, 5.2, 4.5], "range_without_RPBE": [4.6, 3.8, 3.2]}}}, "in_rev-vdW-DF2": {"apart": {"CH3C(O)CHC(CH2)O*": "C to 2 Co; C to 1 Co (×3); O to 2 Co (×2)", "O*": "O to 3 Co", "CH2C(O)CHC(CH2)O*": "C to 2 Co (×2); C to 1 Co (×2); O to 2 Co (×2)", "OH*": "O to 3 Co"}, "along_the_path": {"before": {"eV_against_the_top_on_the_structures_mesh": -0.83, "parting_C9–H12_Å": 1.1, "forming_H12–O14_Å": 2.18, "bonded": "C to 2 Co; C to 1 Co (×2); O to 2 Co; O to 1 Co; O to 3 Co"}, "top": {"eV_against_the_top_on_the_structures_mesh": 0.0, "parting_C9–H12_Å": 1.61, "forming_H12–O14_Å": 1.09, "bonded": "C to 1 Co (×3); O to 2 Co; O to 1 Co; O to 3 Co"}, "after": {"eV_against_the_top_on_the_structures_mesh": 0.0, "parting_C9–H12_Å": 1.76, "forming_H12–O14_Å": 1.04, "bonded": "C to 1 Co (×3); O to 2 Co; O to 1 Co; O to 3 Co"}}, "at_the_top": {"bonds_to_the_slab_Å": {"C1–Co(s)": [2.09], "C4–Co(s)": [2.04], "O5–Co(s)": [2.04, 2.08], "C6–Co(s)": [2.13], "O13–Co(s)": [1.94], "O14–Co(s)": [1.94, 1.96, 1.98]}, "own_bonds_Å": {"C1–C4": 1.45, "C4–O5": 1.36, "C4–C6": 1.47, "C6–C8": 1.47, "C8–C9": 1.4, "C8–O13": 1.32}, "bader_charge_e": -1.96, "bader_charges_e": {"C1": -0.24, "C4": 0.47, "O5": -1.06, "C6": -0.15, "C8": 0.66, "C9": -0.16, "O13": -1.11, "O14": -1.1}, "work_function_eV": {"clean": 5.21, "with_it": 4.71}, "d_band_centre_of_the_bonded_atoms_when_clean_eV": -1.39, "moment_of_the_cell_μB": {"clean": 106.89, "with_it": 106.48}, "largest_move_of_a_slab_atom_Å": 0.12, "wavenumbers_cm-1": "241i 91 102 131 228 253 267 289 295 308 312 401 428 458 524 568 617 628 647 667 725 781 844 922 927 942 982 991 1058 1137 1227 1255 1283 1350 1358 1424 1667 2872 3017 3021 3038 3133", "structure_Å": "C1 0.00 0.00 1.82; H2 0.91 0.56 2.13; H3 -0.92 0.38 2.28; C4 0.20 -1.44 1.85; O5 1.47 -1.88 1.67; C6 -0.80 -2.48 2.09; H7 -0.35 -3.37 2.57; C8 -2.17 -2.17 2.52; C9 -2.84 -3.02 3.41; H10 -3.81 -2.69 3.79; H11 -2.27 -3.72 4.02; H12 -3.41 -4.00 2.26; O13 -2.79 -1.15 1.97; O14 -3.72 -4.48 1.33; Co(s) -0.11 -0.85 -0.08; Co(s) 1.25 -3.10 0.04; Co(s) 2.45 -0.96 0.08; Co(s) -1.22 -3.05 0.08; Co(s) -2.60 -0.90 0.06; Co(s) -2.47 -5.24 0.06; Co(s) -3.78 -3.05 0.00; Co(s) -5.06 -5.23 0.08"}}, "run_times": ["a search for a fragment's poses with the learned potential PET-MAD (77 atoms): 646 s on 16 vCPUs (Intel Xeon).", "a search for a step's saddles with the learned potential PET-MAD (78 atoms): 1,660 s on 16 vCPUs (AMD EPYC).", "rev-vdW-DF2 search for a saddle and its ends in our DFT code, with the learned potential PET-MAD choosing the steps (78 atoms): 2,085 s on 16 vCPUs (Intel Xeon).", "rev-vdW-DF2 relaxation of a slab in our DFT code (64 atoms): 82 s on 16 vCPUs (Intel Xeon).", "rev-vdW-DF2 single point on a slab in our DFT code, with a search for lower electronic states, 3 runs (64 to 78 atoms): 138 to 294 s each on 16 vCPUs (AMD EPYC, Intel Xeon).", "r²SCAN+rVV10 single point on a slab in our DFT code, with a search for lower electronic states, 2 runs (64 to 78 atoms): 241 to 306 s each on 16 vCPUs (AMD EPYC).", "optB88-vdW single point on a slab in our DFT code, with a search for lower electronic states, 2 runs (64 to 78 atoms): 277 to 622 s each on 16 vCPUs (Intel Xeon).", "RPBE single point on a slab in our DFT code, with a search for lower electronic states, 2 runs (64 to 78 atoms): 124 to 133 s each on 16 vCPUs (AMD EPYC).", "searches for saddles and their ends with a learned potential, and not DFT (78 atoms): 22 s on one shared H100.", "rev-vdW-DF2 force constants of an adsorbate by finite differences in our DFT code, 3 runs (78 atoms): 684 to 1,911 s each on 16 vCPUs (AMD EPYC, Intel Xeon)."]}